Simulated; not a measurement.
{"formula": "CsHSO4", "space_group": "P2_1/c", "property": "band gap under pressure", "method": {"name": "r²SCAN, from cells of slightly less and more volume with the shape and atoms relaxed, at 0 K", "program": "dft", "known_error": "In our tests of r²SCAN on nine mostly stiff crystals without moments, the gap's dE/d ln V was on average 1.0 eV from the measured one and its dE/dP 7 meV per GPa, though a soft crystal's error per GPa can be many times that."}, "notes": ["The remaining notes are on the crystal's structure and ground state.", "The gap in r²SCAN is typically 20 to 30% too narrow, by our tests."], "values": {"gap_slope_with_pressure_meV_per_GPa": 229, "gap_slope_with_log_volume_eV": -4.02, "least_direct_gap_slope_with_log_volume_eV": -4.02, "hydrostatic_bulk_modulus_GPa": 17.5}, "structure": {"cell": {"a": 7.634, "b": 8.083, "c": 7.823, "beta": 105.03}, "sites": [["Cs", "4e", 0.2147, 0.1255, 0.1867], ["H", "4e", 0.3562, 0.6486, 0.9892], ["S", "4e", 0.2486, 0.638, 0.2184], ["O", "4e", 0.098, 0.7406, 0.1237], ["O", "4e", 0.1956, 0.0055, 0.8041], ["O", "4e", 0.3408, 0.5616, 0.0767], ["O", "4e", 0.3922, 0.7368, 0.3374]], "relaxed_in": "r²SCAN", "starting_structure": "a calculated one from the Materials Project"}, "ground_state": {"method": "r²SCAN", "program": "dft", "energy_above_hull_meV_per_atom": 0, "band_gap_eV": 6.24, "magnetic_order": "none"}, "notes_on_the_results": {"notes": ["With 2% less and more volume (steps of 0.02 in ln V), and the shape and atoms relaxed, the pressure changes by +0.36 and −0.34 GPa, which is a bulk modulus of 17.5 GPa. Each 1% of volume changes a by 0.19%, b by 0.12% and c by 0.48%, and the angles too.", "The r²SCAN gap changes by +80 meV when squeezed and by −81 meV when stretched, so dE/d ln V is −4.02 eV and dE/dP is 229.2 meV per GPa.", "The gap stays direct, so the least direct gap has nearly the same slope."]}, "run_times": {"this_property": ["r²SCAN relaxation in a fixed cell, 9 runs (28 atoms, 90 k-points): from 14 s (4 steps) to 63 s (8 steps) on 16 vCPUs, summing to 4.8 min.", "r²SCAN single point with band energies, 3 runs (28 atoms, 3×3×3 k-mesh): from 6 s (bands at 33 k-points) to 12 s (bands at 46 k-points) on 16 vCPUs, summing to 26 s.", "Together these used 83 vCPU-minutes."]}}